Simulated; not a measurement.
{"series": "A film of polar (Pca2₁) ZrO₂ (001), at the polar bulk's lattice, between Ti-ended TiN(111) electrodes", "what_changes": "the film's thickness", "about": "These values are gathered from the members' own records, and the series may have further members that aren't given here. A pair of members is compared in the methods that have both. The methods disagree on it if two put it in opposite orders, each by more than any stated margin, and it's otherwise too close to tell if one is within that margin. Signs are counted likewise. A percentage is null where the mean size is within the margin. Agreement between methods doesn't show that they're right.", "quantities": [{"quantity": "the upward polarisation in the film's middle, as a share of the bulk's at the same strain, after relaxing from the upward state", "methods_and_checks": ["Each is a shorted, periodic stack at 0 K, relaxed in r²SCAN+rVV10 in VASP from one domain, with interfaces that the learned potential PET-MAD proposed. The other methods are single points on that structure. The electrodes are strained onto the film, by amounts and in cells that can differ between members. An alloy is one ordered arrangement. A stack with an electrode of pure Fe, Co or Ni has collinear spin, and any other has no spin, even if it's magnetic. The barriers' changes on switching also miss our mark. Eight are a mean of 0.7 eV (130%) from measured ones, which is worse than guessing no change. SrRuO₃'s screening length on BaTiO₃ is 2.1 and 3.4 times two measured ones. An electrode twice as thick moved two stacks' changes by 0.05 eV (14 and 10%). Faces of nearly the same energy can have very different barriers, and the search can miss a lower one. Between HfO₂, Hf₀.₅Zr₀.₅O₂ and ZrO₂ on one electrode, beyond the usual shift between those films, 30% of the barriers differed by over 0.25 eV (14% of their mean), and the worst by 2.5 eV, which can reverse the change on switching. So such a difference may come from the face that was found, and not from the film or electrode."], "members": [{"member": "4 cation planes", "note": "Polarised upwards: Its middle distorted out of its phase, and lies 0.25 Å (rms) from the nearest, the tetragonal one. The film is reconstructed at both faces, which can move a barrier by several tenths of an eV. It has doubts on its thinness.", "r²SCAN+rVV10": 0.47}, {"member": "6 cation planes", "note": "The film is reconstructed at the face that the polarisation points towards, which can move a barrier by several tenths of an eV. It has doubts on its thinness.", "r²SCAN+rVV10": 0.76}, {"member": "8 cation planes", "note": "The film is reconstructed at the face that the polarisation points towards, which can move a barrier by several tenths of an eV. It has doubts on spin, carriers that may spill into the film in r²SCAN+rVV10 and a barrier that electrons in the film probably pin.", "r²SCAN+rVV10": 0.85}, {"member": "10 cation planes", "note": "The film is reconstructed at the face that the polarisation points towards, which can move a barrier by several tenths of an eV. It has doubts on carriers that may spill into the film in r²SCAN+rVV10 and a barrier that electrons in the film probably pin.", "r²SCAN+rVV10": 0.89}]}, {"quantity": "the electron barrier at the top electrode, with the polarisation pointing towards it, with HSE06's band edges, in eV", "methods_and_checks": ["Each is a shorted, periodic stack at 0 K, relaxed in r²SCAN+rVV10 in VASP from one domain, with interfaces that the learned potential PET-MAD proposed. The other methods are single points on that structure. The electrodes are strained onto the film, by amounts and in cells that can differ between members. An alloy is one ordered arrangement. A stack with an electrode of pure Fe, Co or Ni has collinear spin, and any other has no spin, even if it's magnetic. A barrier is the distance from the Fermi level to the film's band edge, extrapolated to its outermost cations along the straight line of the electrostatic potential at its middle's atoms, whose slope is the field. In a polar (001) fluorite that line is fitted with a tail from each face, which falls to 31% a plane, so its field is the one that the middle would have without the faces' distortions. The values with HSE06's edges are r²SCAN+rVV10's, moved by HSE06's shift of the edge in the film's bulk, so for one bulk their changes are r²SCAN+rVV10's own. These ideal interfaces miss our marks against measured ones, which are rough, oxidised and full of defects. Our 52 barriers with HSE06's edges are a mean of 0.6 eV (28%) off, counting three that we couldn't calculate as wholly wrong, and their changes between electrodes 0.47 eV (94%), with 71% of signs right. In GaN the Fermi level always came out too near the valence band, by up to 1.2 eV. In our own tests, HSE06 in the whole stack differed from its edges alone by a mean of 0.15 eV, and by up to 0.7 (25%). An electrode twice as thick moved two stacks' barriers by up to 0.07 eV (3%), and Quantum ESPRESSO matched VASP's PBEsol barriers to a mean of 0.01 eV (under 1%). Faces of nearly the same energy can have very different barriers, and the search can miss a lower one. Between HfO₂, Hf₀.₅Zr₀.₅O₂ and ZrO₂ on one electrode, beyond the usual shift between those films, 30% of the barriers differed by over 0.25 eV (14% of their mean), and the worst by 2.5 eV, which can reverse the change on switching. So such a difference may come from the face that was found, and not from the film or electrode."], "members": [{"member": "8 cation planes", "note": "The film is reconstructed at the face that the polarisation points towards, which can move a barrier by several tenths of an eV. It has doubts on spin, carriers that may spill into the film in r²SCAN+rVV10 and a barrier that electrons in the film probably pin.", "HSE06's edges on r²SCAN+rVV10's line-up": 0.67}, {"member": "10 cation planes", "note": "The film is reconstructed at the face that the polarisation points towards, which can move a barrier by several tenths of an eV. It has doubts on carriers that may spill into the film in r²SCAN+rVV10 and a barrier that electrons in the film probably pin.", "HSE06's edges on r²SCAN+rVV10's line-up": 0.62}]}, {"quantity": "the electron barrier at the top electrode, with the polarisation pointing towards it, in eV", "methods_and_checks": ["Each is a shorted, periodic stack at 0 K, relaxed in r²SCAN+rVV10 in VASP from one domain, with interfaces that the learned potential PET-MAD proposed. The other methods are single points on that structure. The electrodes are strained onto the film, by amounts and in cells that can differ between members. An alloy is one ordered arrangement. A stack with an electrode of pure Fe, Co or Ni has collinear spin, and any other has no spin, even if it's magnetic. A barrier is the distance from the Fermi level to the film's band edge, extrapolated to its outermost cations along the straight line of the electrostatic potential at its middle's atoms, whose slope is the field. In a polar (001) fluorite that line is fitted with a tail from each face, which falls to 31% a plane, so its field is the one that the middle would have without the faces' distortions. These ideal interfaces miss our marks against measured ones, which are rough, oxidised and full of defects. Our 52 barriers with HSE06's edges are a mean of 0.6 eV (28%) off, counting three that we couldn't calculate as wholly wrong, and their changes between electrodes 0.47 eV (94%), with 71% of signs right. In GaN the Fermi level always came out too near the valence band, by up to 1.2 eV. In our own tests, HSE06 in the whole stack differed from its edges alone by a mean of 0.15 eV, and by up to 0.7 (25%). An electrode twice as thick moved two stacks' barriers by up to 0.07 eV (3%), and Quantum ESPRESSO matched VASP's PBEsol barriers to a mean of 0.01 eV (under 1%). Faces of nearly the same energy can have very different barriers, and the search can miss a lower one. Between HfO₂, Hf₀.₅Zr₀.₅O₂ and ZrO₂ on one electrode, beyond the usual shift between those films, 30% of the barriers differed by over 0.25 eV (14% of their mean), and the worst by 2.5 eV, which can reverse the change on switching. So such a difference may come from the face that was found, and not from the film or electrode."], "members": [{"member": "8 cation planes", "note": "The film is reconstructed at the face that the polarisation points towards, which can move a barrier by several tenths of an eV. It has doubts on spin, carriers that may spill into the film in r²SCAN+rVV10 and a barrier that electrons in the film probably pin.", "r²SCAN+rVV10": 0.26, "PBEsol": 0.26, "LDA": 0.26, "RPBE": 0.23, "TASK": 0.19}, {"member": "10 cation planes", "note": "The film is reconstructed at the face that the polarisation points towards, which can move a barrier by several tenths of an eV. It has doubts on carriers that may spill into the film in r²SCAN+rVV10 and a barrier that electrons in the film probably pin.", "r²SCAN+rVV10": 0.21, "PBEsol": 0.21, "LDA": 0.21, "RPBE": 0.18, "TASK": 0.11}], "agreement": {"margin": 0.05, "all methods": {"on_each_member's_sign": {"agree": 2, "disagree": 0}, "on_each_pair's_order": {"agree": 0, "disagree": 0, "too_close_to_tell": 1}}, "PBEsol against r²SCAN+rVV10": {"on_each_member's_sign": {"agree": 2, "disagree": 0}, "on_each_pair's_order": {"agree": 0, "disagree": 0, "too_close_to_tell": 1}, "mean_difference": 0.0, "mean_absolute_difference_as_percent_of_the_mean_size": 0.0, "mean_absolute_difference_in_changes_between_members_as_percent_of_their_mean_size": 0.0}, "LDA against r²SCAN+rVV10": {"on_each_member's_sign": {"agree": 2, "disagree": 0}, "on_each_pair's_order": {"agree": 0, "disagree": 0, "too_close_to_tell": 1}, "mean_difference": 0.0, "mean_absolute_difference_as_percent_of_the_mean_size": 0.0, "mean_absolute_difference_in_changes_between_members_as_percent_of_their_mean_size": 0.0}, "RPBE against r²SCAN+rVV10": {"on_each_member's_sign": {"agree": 2, "disagree": 0}, "on_each_pair's_order": {"agree": 0, "disagree": 0, "too_close_to_tell": 1}, "mean_difference": -0.03, "mean_absolute_difference_as_percent_of_the_mean_size": 12.8, "mean_absolute_difference_in_changes_between_members_as_percent_of_their_mean_size": 0.0}, "TASK against r²SCAN+rVV10": {"on_each_member's_sign": {"agree": 2, "disagree": 0}, "on_each_pair's_order": {"agree": 0, "disagree": 0, "too_close_to_tell": 1}, "mean_difference": -0.085, "mean_absolute_difference_as_percent_of_the_mean_size": 36.2, "mean_absolute_difference_in_changes_between_members_as_percent_of_their_mean_size": 60.0}}}, {"quantity": "the electron barrier at the top electrode, with the polarisation pointing away from it, with HSE06's band edges, in eV", "methods_and_checks": ["Each is a shorted, periodic stack at 0 K, relaxed in r²SCAN+rVV10 in VASP from one domain, with interfaces that the learned potential PET-MAD proposed. The other methods are single points on that structure. The electrodes are strained onto the film, by amounts and in cells that can differ between members. An alloy is one ordered arrangement. A stack with an electrode of pure Fe, Co or Ni has collinear spin, and any other has no spin, even if it's magnetic. A barrier is the distance from the Fermi level to the film's band edge, extrapolated to its outermost cations along the straight line of the electrostatic potential at its middle's atoms, whose slope is the field. In a polar (001) fluorite that line is fitted with a tail from each face, which falls to 31% a plane, so its field is the one that the middle would have without the faces' distortions. The values with HSE06's edges are r²SCAN+rVV10's, moved by HSE06's shift of the edge in the film's bulk, so for one bulk their changes are r²SCAN+rVV10's own. These ideal interfaces miss our marks against measured ones, which are rough, oxidised and full of defects. Our 52 barriers with HSE06's edges are a mean of 0.6 eV (28%) off, counting three that we couldn't calculate as wholly wrong, and their changes between electrodes 0.47 eV (94%), with 71% of signs right. In GaN the Fermi level always came out too near the valence band, by up to 1.2 eV. In our own tests, HSE06 in the whole stack differed from its edges alone by a mean of 0.15 eV, and by up to 0.7 (25%). An electrode twice as thick moved two stacks' barriers by up to 0.07 eV (3%), and Quantum ESPRESSO matched VASP's PBEsol barriers to a mean of 0.01 eV (under 1%). Faces of nearly the same energy can have very different barriers, and the search can miss a lower one. Between HfO₂, Hf₀.₅Zr₀.₅O₂ and ZrO₂ on one electrode, beyond the usual shift between those films, 30% of the barriers differed by over 0.25 eV (14% of their mean), and the worst by 2.5 eV, which can reverse the change on switching. So such a difference may come from the face that was found, and not from the film or electrode."], "members": [{"member": "8 cation planes", "note": "The film is reconstructed at the face that the polarisation points towards, which can move a barrier by several tenths of an eV. It has doubts on spin, carriers that may spill into the film in r²SCAN+rVV10 and a barrier that electrons in the film probably pin.", "HSE06's edges on r²SCAN+rVV10's line-up": 1.24}, {"member": "10 cation planes", "note": "The film is reconstructed at the face that the polarisation points towards, which can move a barrier by several tenths of an eV. It has doubts on carriers that may spill into the film in r²SCAN+rVV10 and a barrier that electrons in the film probably pin.", "HSE06's edges on r²SCAN+rVV10's line-up": 1.31}]}, {"quantity": "the electron barrier at the top electrode, with the polarisation pointing away from it, in eV", "methods_and_checks": ["Each is a shorted, periodic stack at 0 K, relaxed in r²SCAN+rVV10 in VASP from one domain, with interfaces that the learned potential PET-MAD proposed. The other methods are single points on that structure. The electrodes are strained onto the film, by amounts and in cells that can differ between members. An alloy is one ordered arrangement. A stack with an electrode of pure Fe, Co or Ni has collinear spin, and any other has no spin, even if it's magnetic. A barrier is the distance from the Fermi level to the film's band edge, extrapolated to its outermost cations along the straight line of the electrostatic potential at its middle's atoms, whose slope is the field. In a polar (001) fluorite that line is fitted with a tail from each face, which falls to 31% a plane, so its field is the one that the middle would have without the faces' distortions. These ideal interfaces miss our marks against measured ones, which are rough, oxidised and full of defects. Our 52 barriers with HSE06's edges are a mean of 0.6 eV (28%) off, counting three that we couldn't calculate as wholly wrong, and their changes between electrodes 0.47 eV (94%), with 71% of signs right. In GaN the Fermi level always came out too near the valence band, by up to 1.2 eV. In our own tests, HSE06 in the whole stack differed from its edges alone by a mean of 0.15 eV, and by up to 0.7 (25%). An electrode twice as thick moved two stacks' barriers by up to 0.07 eV (3%), and Quantum ESPRESSO matched VASP's PBEsol barriers to a mean of 0.01 eV (under 1%). Faces of nearly the same energy can have very different barriers, and the search can miss a lower one. Between HfO₂, Hf₀.₅Zr₀.₅O₂ and ZrO₂ on one electrode, beyond the usual shift between those films, 30% of the barriers differed by over 0.25 eV (14% of their mean), and the worst by 2.5 eV, which can reverse the change on switching. So such a difference may come from the face that was found, and not from the film or electrode."], "members": [{"member": "8 cation planes", "note": "The film is reconstructed at the face that the polarisation points towards, which can move a barrier by several tenths of an eV. It has doubts on spin, carriers that may spill into the film in r²SCAN+rVV10 and a barrier that electrons in the film probably pin.", "r²SCAN+rVV10": 0.83, "PBEsol": 0.7, "LDA": 0.68, "RPBE": 0.72, "TASK": 0.99}, {"member": "10 cation planes", "note": "The film is reconstructed at the face that the polarisation points towards, which can move a barrier by several tenths of an eV. It has doubts on carriers that may spill into the film in r²SCAN+rVV10 and a barrier that electrons in the film probably pin.", "r²SCAN+rVV10": 0.9, "PBEsol": 0.77, "LDA": 0.75, "RPBE": 0.79, "TASK": 1.07}], "agreement": {"margin": 0.05, "all methods": {"on_each_member's_sign": {"agree": 2, "disagree": 0}, "on_each_pair's_order": {"agree": 1, "disagree": 0}}, "PBEsol against r²SCAN+rVV10": {"on_each_member's_sign": {"agree": 2, "disagree": 0}, "on_each_pair's_order": {"agree": 1, "disagree": 0}, "mean_difference": -0.13, "mean_absolute_difference_as_percent_of_the_mean_size": 15.0, "mean_absolute_difference_in_changes_between_members_as_percent_of_their_mean_size": 0.0}, "LDA against r²SCAN+rVV10": {"on_each_member's_sign": {"agree": 2, "disagree": 0}, "on_each_pair's_order": {"agree": 1, "disagree": 0}, "mean_difference": -0.15, "mean_absolute_difference_as_percent_of_the_mean_size": 17.3, "mean_absolute_difference_in_changes_between_members_as_percent_of_their_mean_size": 0.0}, "RPBE against r²SCAN+rVV10": {"on_each_member's_sign": {"agree": 2, "disagree": 0}, "on_each_pair's_order": {"agree": 1, "disagree": 0}, "mean_difference": -0.11, "mean_absolute_difference_as_percent_of_the_mean_size": 12.7, "mean_absolute_difference_in_changes_between_members_as_percent_of_their_mean_size": 0.0}, "TASK against r²SCAN+rVV10": {"on_each_member's_sign": {"agree": 2, "disagree": 0}, "on_each_pair's_order": {"agree": 1, "disagree": 0}, "mean_difference": 0.165, "mean_absolute_difference_as_percent_of_the_mean_size": 19.1, "mean_absolute_difference_in_changes_between_members_as_percent_of_their_mean_size": 14.3}}}, {"quantity": "the top electrode's electron barrier with the polarisation pointing away from it, less that with it pointing towards it, in eV", "methods_and_checks": ["Each is a shorted, periodic stack at 0 K, relaxed in r²SCAN+rVV10 in VASP from one domain, with interfaces that the learned potential PET-MAD proposed. The other methods are single points on that structure. The electrodes are strained onto the film, by amounts and in cells that can differ between members. An alloy is one ordered arrangement. A stack with an electrode of pure Fe, Co or Ni has collinear spin, and any other has no spin, even if it's magnetic. A barrier is the distance from the Fermi level to the film's band edge, extrapolated to its outermost cations along the straight line of the electrostatic potential at its middle's atoms, whose slope is the field. In a polar (001) fluorite that line is fitted with a tail from each face, which falls to 31% a plane, so its field is the one that the middle would have without the faces' distortions. A cubic electrode on a perovskite starts from one registry in both polarities, and otherwise each polarity has its own lowest interfaces. A change in their bonding can outweigh the imperfect screening, and reverse the sign. The barriers' changes on switching also miss our mark. Eight are a mean of 0.7 eV (130%) from measured ones, which is worse than guessing no change. SrRuO₃'s screening length on BaTiO₃ is 2.1 and 3.4 times two measured ones. An electrode twice as thick moved two stacks' changes by 0.05 eV (14 and 10%). Faces of nearly the same energy can have very different barriers, and the search can miss a lower one. Between HfO₂, Hf₀.₅Zr₀.₅O₂ and ZrO₂ on one electrode, beyond the usual shift between those films, 30% of the barriers differed by over 0.25 eV (14% of their mean), and the worst by 2.5 eV, which can reverse the change on switching. So such a difference may come from the face that was found, and not from the film or electrode."], "members": [{"member": "8 cation planes", "note": "The film is reconstructed at the face that the polarisation points towards, which can move a barrier by several tenths of an eV. It has doubts on spin, carriers that may spill into the film in r²SCAN+rVV10 and a barrier that electrons in the film probably pin.", "r²SCAN+rVV10": 0.58, "PBEsol": 0.44, "LDA": 0.42, "RPBE": 0.49, "TASK": 0.8}, {"member": "10 cation planes", "note": "The film is reconstructed at the face that the polarisation points towards, which can move a barrier by several tenths of an eV. It has doubts on carriers that may spill into the film in r²SCAN+rVV10 and a barrier that electrons in the film probably pin.", "r²SCAN+rVV10": 0.69, "PBEsol": 0.55, "LDA": 0.53, "RPBE": 0.61, "TASK": 0.96}], "agreement": {"margin": 0.05, "all methods": {"on_each_member's_sign": {"agree": 2, "disagree": 0}, "on_each_pair's_order": {"agree": 1, "disagree": 0}}, "PBEsol against r²SCAN+rVV10": {"on_each_member's_sign": {"agree": 2, "disagree": 0}, "on_each_pair's_order": {"agree": 1, "disagree": 0}, "mean_difference": -0.14, "mean_absolute_difference_as_percent_of_the_mean_size": 22.0, "mean_absolute_difference_in_changes_between_members_as_percent_of_their_mean_size": 0.0}, "LDA against r²SCAN+rVV10": {"on_each_member's_sign": {"agree": 2, "disagree": 0}, "on_each_pair's_order": {"agree": 1, "disagree": 0}, "mean_difference": -0.16, "mean_absolute_difference_as_percent_of_the_mean_size": 25.2, "mean_absolute_difference_in_changes_between_members_as_percent_of_their_mean_size": 0.0}, "RPBE against r²SCAN+rVV10": {"on_each_member's_sign": {"agree": 2, "disagree": 0}, "on_each_pair's_order": {"agree": 1, "disagree": 0}, "mean_difference": -0.085, "mean_absolute_difference_as_percent_of_the_mean_size": 13.4, "mean_absolute_difference_in_changes_between_members_as_percent_of_their_mean_size": 9.1}, "TASK against r²SCAN+rVV10": {"on_each_member's_sign": {"agree": 2, "disagree": 0}, "on_each_pair's_order": {"agree": 1, "disagree": 0}, "mean_difference": 0.245, "mean_absolute_difference_as_percent_of_the_mean_size": 38.6, "mean_absolute_difference_in_changes_between_members_as_percent_of_their_mean_size": 45.5}}}, {"quantity": "the top electrode's effective screening length, in Å", "methods_and_checks": ["Each is a shorted, periodic stack at 0 K, relaxed in r²SCAN+rVV10 in VASP from one domain, with interfaces that the learned potential PET-MAD proposed. The other methods are single points on that structure. The electrodes are strained onto the film, by amounts and in cells that can differ between members. An alloy is one ordered arrangement. A stack with an electrode of pure Fe, Co or Ni has collinear spin, and any other has no spin, even if it's magnetic. A barrier is the distance from the Fermi level to the film's band edge, extrapolated to its outermost cations along the straight line of the electrostatic potential at its middle's atoms, whose slope is the field. In a polar (001) fluorite that line is fitted with a tail from each face, which falls to 31% a plane, so its field is the one that the middle would have without the faces' distortions. The effective screening length is ε₀ times the barrier's change on switching, over the displacement field's. A cubic electrode on a perovskite starts from one registry in both polarities, and otherwise each polarity has its own lowest interfaces. A change in their bonding can outweigh the imperfect screening, and reverse the sign. The barriers' changes on switching also miss our mark. Eight are a mean of 0.7 eV (130%) from measured ones, which is worse than guessing no change. SrRuO₃'s screening length on BaTiO₃ is 2.1 and 3.4 times two measured ones. An electrode twice as thick moved two stacks' changes by 0.05 eV (14 and 10%). Faces of nearly the same energy can have very different barriers, and the search can miss a lower one. Between HfO₂, Hf₀.₅Zr₀.₅O₂ and ZrO₂ on one electrode, beyond the usual shift between those films, 30% of the barriers differed by over 0.25 eV (14% of their mean), and the worst by 2.5 eV, which can reverse the change on switching. So such a difference may come from the face that was found, and not from the film or electrode."], "members": [{"member": "8 cation planes", "note": "The film is reconstructed at the face that the polarisation points towards, which can move a barrier by several tenths of an eV. It has doubts on spin, carriers that may spill into the film in r²SCAN+rVV10 and a barrier that electrons in the film probably pin.", "r²SCAN+rVV10": 0.057}, {"member": "10 cation planes", "note": "The film is reconstructed at the face that the polarisation points towards, which can move a barrier by several tenths of an eV. It has doubts on carriers that may spill into the film in r²SCAN+rVV10 and a barrier that electrons in the film probably pin.", "r²SCAN+rVV10": 0.066}]}, {"quantity": "the field along the polarisation, in MV/cm", "methods_and_checks": ["Each is a shorted, periodic stack at 0 K, relaxed in r²SCAN+rVV10 in VASP from one domain, with interfaces that the learned potential PET-MAD proposed. The other methods are single points on that structure. The electrodes are strained onto the film, by amounts and in cells that can differ between members. An alloy is one ordered arrangement. A stack with an electrode of pure Fe, Co or Ni has collinear spin, and any other has no spin, even if it's magnetic. A barrier is the distance from the Fermi level to the film's band edge, extrapolated to its outermost cations along the straight line of the electrostatic potential at its middle's atoms, whose slope is the field. In a polar (001) fluorite that line is fitted with a tail from each face, which falls to 31% a plane, so its field is the one that the middle would have without the faces' distortions. A cubic electrode on a perovskite starts from one registry in both polarities, and otherwise each polarity has its own lowest interfaces. A change in their bonding can outweigh the imperfect screening, and reverse the sign. The barriers' changes on switching also miss our mark. Eight are a mean of 0.7 eV (130%) from measured ones, which is worse than guessing no change. SrRuO₃'s screening length on BaTiO₃ is 2.1 and 3.4 times two measured ones. An electrode twice as thick moved two stacks' changes by 0.05 eV (14 and 10%). Faces of nearly the same energy can have very different barriers, and the search can miss a lower one. Between HfO₂, Hf₀.₅Zr₀.₅O₂ and ZrO₂ on one electrode, beyond the usual shift between those films, 30% of the barriers differed by over 0.25 eV (14% of their mean), and the worst by 2.5 eV, which can reverse the change on switching. So such a difference may come from the face that was found, and not from the film or electrode."], "members": [{"member": "8 cation planes", "note": "The film is reconstructed at the face that the polarisation points towards, which can move a barrier by several tenths of an eV. It has doubts on spin, carriers that may spill into the film in r²SCAN+rVV10 and a barrier that electrons in the film probably pin.", "r²SCAN+rVV10": -3.28, "PBEsol": -2.51, "LDA": -2.41, "RPBE": -2.81, "TASK": -4.58}, {"member": "10 cation planes", "note": "The film is reconstructed at the face that the polarisation points towards, which can move a barrier by several tenths of an eV. It has doubts on carriers that may spill into the film in r²SCAN+rVV10 and a barrier that electrons in the film probably pin.", "r²SCAN+rVV10": -3.06, "PBEsol": -2.44, "LDA": -2.35, "RPBE": -2.7, "TASK": -4.23}], "agreement": {"margin": 0.3, "all methods": {"on_each_member's_sign": {"agree": 2, "disagree": 0}, "on_each_pair's_order": {"agree": 0, "disagree": 0, "too_close_to_tell": 1}}, "PBEsol against r²SCAN+rVV10": {"on_each_member's_sign": {"agree": 2, "disagree": 0}, "on_each_pair's_order": {"agree": 0, "disagree": 0, "too_close_to_tell": 1}, "mean_difference": 0.695, "mean_absolute_difference_as_percent_of_the_mean_size": 21.9, "mean_absolute_difference_in_changes_between_members_as_percent_of_their_mean_size": null}, "LDA against r²SCAN+rVV10": {"on_each_member's_sign": {"agree": 2, "disagree": 0}, "on_each_pair's_order": {"agree": 0, "disagree": 0, "too_close_to_tell": 1}, "mean_difference": 0.79, "mean_absolute_difference_as_percent_of_the_mean_size": 24.9, "mean_absolute_difference_in_changes_between_members_as_percent_of_their_mean_size": null}, "RPBE against r²SCAN+rVV10": {"on_each_member's_sign": {"agree": 2, "disagree": 0}, "on_each_pair's_order": {"agree": 0, "disagree": 0, "too_close_to_tell": 1}, "mean_difference": 0.415, "mean_absolute_difference_as_percent_of_the_mean_size": 13.1, "mean_absolute_difference_in_changes_between_members_as_percent_of_their_mean_size": null}, "TASK against r²SCAN+rVV10": {"on_each_member's_sign": {"agree": 2, "disagree": 0}, "on_each_pair's_order": {"agree": 0, "disagree": 0, "too_close_to_tell": 1}, "mean_difference": -1.24, "mean_absolute_difference_as_percent_of_the_mean_size": 39.0, "mean_absolute_difference_in_changes_between_members_as_percent_of_their_mean_size": null}}}]}